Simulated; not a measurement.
{"molecule": "MoEtCl", "what": "The cross section and rate for the ionisation of chloro(ethyl)molybdenum by electrons, with its polarisability, in the gas", "formula": "C2H5ClMo", "ligands": {"Et": "ethyl"}, "about": "Each species is calculated as one molecule in vacuum, in its lowest form found. Molecules are chosen to fill series, and some have never been made.", "note": "MoEtCl has 1 further Mo–H contact at a bonding distance (2.01 Å).", "series": ["The ions of MEtCl, in the gas", "The ions of MoClX, in the gas", "The ions of MoOₙEtCl, in the gas", "The ions of MoEtClₙ, in the gas"], "method": {"structure": "The lowest form found of the neutral, a quintet, from starts that the learned potential OrbMol-v2 proposed. It was relaxed in ωB97X-D3(BJ), in PySCF.", "cross_section": "The binary-encounter-Bethe (BEB) model of Kim and Rudd (Phys. Rev. A 50, 3954), a formula with no fitted constant, on the binding and kinetic energies of Hartree–Fock orbitals from PySCF 2.15.1. Those are in def2-TZVP. The level with the largest share (93%) of the orbital that ωB97X-D3(BJ)'s ion lacks is moved to ωB97M-V's vertical ionisation energy, as is any that lies above that, and the others keep Hartree–Fock's energies, which are often too deep. The rates depend strongly on those levels, so they're rougher than the peak. It's the total over all the ions that a collision gives, but leaves out excitation followed by autoionisation. Orbitals of like energies are listed together. Atoms beyond Ne have that basis uncontracted, and SBKJC core potentials, after Huo and Kim (Chem. Phys. Lett. 319, 576). Ionisation from those cores is left out.", "on_G₀W₀'s_levels": "The same sum, on ωB97X-D3(BJ)'s orbitals in that basis, with their binding energies from PySCF's G₀W₀ (density-fitted, by analytic continuation), and with no level moved. Each estimates a band of the photoelectron spectrum, without spin–orbit coupling, though beyond about 20 eV a real band often breaks up into satellites. Levels that DFT puts deeper than 40 eV only keep DFT's energies, and are marked so. A level's make-up is Löwdin's, in the free atoms' orbitals. Each spin has levels of its own, which only roughly stand for the ion's multiplets.", "dipole_and_polarisability": "ωB97M-V without its VV10 term, in PySCF, with all electrons in x2c-TZVPPall and diffuse functions. The polarisability is the electronic part alone, from the dipole in small static fields."}, "checks_against_measurements": ["On 1 measured peak cross section of a transition metal's compound, BEB on Hartree–Fock's levels is off by 0.30 Å² (2.0%), but that is too few to judge. BEB on G₀W₀'s levels is off by 9.7%.", "The rates, and the cross sections away from the peak, aren't checked.", "On 23 measured first photoelectron bands of transition metals' compounds (mostly closed shells), G₀W₀ is off by a mean of 0.25 eV (2.6%) and at most 0.7 eV, which passes the limit of 5% that was set beforehand. Their deeper levels aren't checked.", "On 16 measured polarisabilities (of hydrides, halides, three metallocenes and OsO4), ωB97M-V is off by a mean of 0.31 Å³ (3.6%), which passes the limit of 6% that was set beforehand, as do its trends. It had no case like this one, so this counts as unchecked."], "vertical_ionisation_energy_eV": {"ωB97M-V": 7.77, "PBE0-D3(BJ)": 7.86, "r²SCAN-D4": 7.94, "B2GP-PLYP-D3(BJ)": 7.85, "CCSD(T)": 7.93}, "Hartree–Fock_orbitals_[binding_eV,kinetic_eV,electrons]": [[9.0, 33.7, 1, "moved to the ionisation energy"], [9.7, 43.9, 1], [9.9, 37.6, 1], [10.5, 33.5, 1], [10.7, 52.3, 1], [10.9, 46.5, 1], [11.5, 22.5, 2], [12.0, 29.2, 1], [12.4, 25.7, 1], [12.6, 32.7, 1], [12.7, 28.9, 1], [14.2, 28.5, 2], [15.2, 31.0, 2], [16.8, 26.8, 2], [17.4, 24.7, 2], [23.1, 33.6, 2], [27.6, 16.5, 2], [28.5, 34.4, 2], [46.0, 51.1, 2], [47.1, 49.4, 1], [53.2, 49.3, 3], [78.5, 33.1, 1], [83.6, 32.3, 1], [305.9, 435.9, 4]], "BEB_cross_section_Å²": {"8 eV": 0.0258, "10 eV": 0.287, "12 eV": 0.995, "15 eV": 2.84, "20 eV": 6.04, "30 eV": 10.3, "50 eV": 13.5, "70 eV": 14.1, "100 eV": 13.6, "200 eV": 10.6, "500 eV": 6.2, "1000 eV": 3.74}, "its_peak": {"eV": 70, "Å²": 14.1}, "BEB_rate_coefficient_for_Maxwellian_electrons_m³_per_s": {"kT = 2 eV": {"value": 5.8e-16, "with_the_methods'_highest_and_lowest_ionisation_energies": [5.5e-16, 5.8e-16]}, "kT = 3 eV": {"value": 3.9e-15, "with_the_methods'_highest_and_lowest_ionisation_energies": [3.8e-15, 3.9e-15]}, "kT = 5 eV": {"value": 2.3e-14, "with_the_methods'_highest_and_lowest_ionisation_energies": [2.2e-14, 2.3e-14]}, "kT = 10 eV": {"value": 1.1e-13, "with_the_methods'_highest_and_lowest_ionisation_energies": [1.1e-13, 1.1e-13]}}, "on_G₀W₀'s_levels": {"G₀W₀_levels_[binding_eV,kinetic_eV,electrons,make-up]": [[8.0, 35.4, 1, "54% Mo 4d, 29% Mo 5s"], [8.1, 48.7, 1, "70% Mo 4d, 25% Cl 3p"], [8.6, 49.9, 2, "88% Mo 4d"], [9.7, 33.9, 1, "57% C 2p"], [10.0, 36.1, 1, "43% C 2p, 31% Mo 4d"], [10.9, 23.4, 2, "86% Cl 3p"], [11.3, 27.2, 2, "70% Cl 3p, 25% Mo 4d"], [11.8, 27.5, 2, "82% Cl 3p"], [13.4, 28.9, 2, "52% C 2p, 44% H 1s"], [14.2, 31.7, 2, "67% C 2p, 25% H 1s"], [15.7, 27.2, 2, "58% C 2p, 30% H 1s"], [16.3, 25.0, 2, "64% C 2p, 29% H 1s"], [20.6, 34.6, 2, "38% C 2s, 35% H 1s"], [23.3, 16.7, 2, "88% Cl 3s"], [24.9, 35.1, 2, "56% C 2s, 27% H 1s"], [42.9, 50.7, 2, "100% Mo 4p", "DFT's"], [43.6, 49.4, 1, "97% Mo 4p", "DFT's"], [46.1, 49.8, 3, "99% Mo 4p", "DFT's"], [70.5, 33.2, 1, "98% Mo 4s", "DFT's"], [72.9, 32.9, 1, "98% Mo 4s", "DFT's"], [280.1, 435.5, 4, "99% C 1s", "DFT's"]], "BEB_cross_section_Å²": {"10 eV": 0.594, "12 eV": 1.75, "15 eV": 4.08, "20 eV": 7.76, "30 eV": 12.5, "50 eV": 15.8, "70 eV": 16.3, "100 eV": 15.5, "200 eV": 12.0, "500 eV": 6.94, "1000 eV": 4.17}, "its_peak": {"eV": 66, "Å²": 16.3}, "BEB_rate_coefficient_for_Maxwellian_electrons_m³_per_s": {"kT = 2 eV": 9e-16, "kT = 3 eV": 5.7e-15, "kT = 5 eV": 3e-14, "kT = 10 eV": 1.3e-13}, "agreement": "Its first level, at 8.03 eV, is 3% above ωB97M-V's vertical ionisation energy without its spin–orbit shift. Its peak is 16% above that on Hartree–Fock's levels, and its rate at kT = 3 eV is 45% above theirs."}, "in_ωB97M-V": {"dipole_moment_D": 4.73, "mean_polarisability_Å³": 12.7}, "atoms_in_ωB97X-D3(BJ)_Å": "Mo 0.000 0.000 0.000; C -0.524 -0.871 -2.228; C 0.017 -1.758 -1.132; H -1.529 -1.125 -2.562; H -0.655 0.225 -1.887; H 0.136 -0.760 -3.088; H -0.673 -2.536 -0.807; H 1.001 -2.175 -1.341; Cl 0.647 0.264 2.193", "run_times": ["ωB97X-D3(BJ) relaxations of a neutral species, with its vibrations, and its single points in four functionals and with spin–orbit coupling, and its ions at that structure, its Hartree–Fock orbitals and its dipole in small fields, in PySCF (9 atoms): 957 s on 4 vCPUs (AMD EPYC).", "ωB97X-D3(BJ) single points of a neutral and its cation, with the neutral's Hartree–Fock orbitals and G0W0 levels, in PySCF (9 atoms): 71 s on 4 vCPUs (Intel Xeon)."]}